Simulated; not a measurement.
{"formula": "BaAu2Zn2", "space_group": "I4/mmm", "property": "relaxed structure and formation energy", "method": {"name": "r²SCAN", "program": "dft", "known_error": "On alloys and other crystals with few anions or none in our tests, it missed measured formation enthalpies by 0.05 eV per atom and volumes by 1.5% on average. Its competing phases and elements may have used any of our builds. Put on one zero, their energies agreed within 0.13 meV per atom in nine of ten, but about one magnetic run in fifty ended in another state."}, "notes": ["A learned potential took the relaxation's first steps, and DFT finished it. No distortion of lower symmetry was looked for, except any that an order of spins or orbitals brings, so the crystal may be unstable against one.", "The values with spin–orbit coupling rest on a further run, with no atom moved. All the others leave it out.", "The hull is built from a list of measured and predicted phases of these elements, in the same method. Most of those were relaxed by a learned potential and then loosely by DFT, which in a few left the potential's cell as it was.", "In our tests the cohesive energies of 22 transition metals missed by 0.4 eV per atom on average, and a compound carries its elements' errors in proportion.", "The states at the Fermi level are averaged over about 0.1 eV.", "The formation energy is relative to bcc Ba, fcc Au and hcp Zn."], "values": {"formation_energy_eV_per_atom": -0.544, "energy_above_hull_meV_per_atom": 13, "cohesive_energy_eV_per_atom": 2.91, "band_gap_eV": 0.0, "states_at_fermi_level_per_eV_per_atom": 0.41, "unenhanced_sommerfeld_coefficient_mJ_per_K2_per_mol_of_atoms": 0.97, "density_g_per_cm3": 9.62, "volume_Å3_per_atom": 22.86, "magnetic_order": "none", "formation_energy_with_spin_orbit_eV_per_atom": -0.552, "band_gap_with_spin_orbit_eV": 0.0, "states_at_fermi_level_with_spin_orbit_per_eV_per_atom": 0.42, "dimensions_of_bonding": 3, "is_polar": false, "nearest_neighbours_Å": {"Au–Zn": 2.64, "Ba–Au": 3.48}, "neighbours": {"Ba": "8 Au at 3.48 Å and 8 Zn at 3.63 Å", "Au": "4 Zn at 2.64 Å, 1 Au at 2.93 Å and 4 Ba at 3.48 Å", "Zn": "4 Au at 2.64 Å, 4 Zn at 3.16 Å and 4 Ba at 3.63 Å"}, "lowest_mixture_of_other_formulas": [{"formula": "BaAu2Zn3", "space_group": "Cmcm", "share_of_atoms": 0.8, "formation_energy_eV_per_atom": -0.493, "structure_is_from": "our own calculations"}, {"formula": "BaAu2", "space_group": "P6/mmm", "share_of_atoms": 0.2, "formation_energy_eV_per_atom": -0.816, "structure_is_from": "the Materials Project"}], "energy_above_that_mixture_meV_per_atom": 13}, "structure": {"cell": {"a": 4.463, "c": 11.475}, "sites": [["Ba", "2a", 0, 0, 0], ["Au", "4e", 0, 0, 0.3723], ["Zn", "4d", 0, 0.5, 0.25]], "relaxed_in": "r²SCAN", "before_relaxation": {"source": "a calculated one from the Open Quantum Materials Database", "space_group": "I4/mmm", "cell": {"a": 4.485, "c": 11.716}, "sites": [["Ba", "2a", 0, 0, 0], ["Au", "4e", 0, 0, 0.3745], ["Zn", "4d", 0, 0.5, 0.25]]}}, "notes_on_the_results": {"notes": ["Another structure of this formula, one from OQMD in space group P4/nmm, lies 1 meV per atom above the crystal, which counts as a tie, and has nearly the same volume.", "No lower state came from starting with parallel spins."]}, "run_times": {"relaxation_and_ground_state": ["The learned potential PET-MAD, first guess at the structure, which DFT may not use (5 atoms): 13 s on 4 vCPUs (AMD EPYC).", "r²SCAN single point, 5 runs (5 atoms): from 5 s (288 k-points, light settings) to 11 s (864 k-points) on 4 vCPUs (AMD EPYC), summing to 43 s.", "r²SCAN relaxation (5 atoms, 400 k-points, 5 steps): 18 s on 4 vCPUs (AMD EPYC).", "r²SCAN relaxation (5 atoms, 864 k-points, 6 steps): 10 s on 16 vCPUs (AMD EPYC).", "r²SCAN single point with band energies (5 atoms, 400 k-points, bands at 184 k-points): 21 s on 4 vCPUs (AMD EPYC).", "r²SCAN single point with density of states (5 atoms, 147 k-points, 1,176-point k-mesh for the density of states): 15 s on 4 vCPUs (AMD EPYC).", "r²SCAN+SOC single point with density of states (5 atoms, 147 k-points, 1,176-point k-mesh for the density of states): 18 s on 16 vCPUs (AMD EPYC).", "Together these used 15 vCPU-minutes."]}}